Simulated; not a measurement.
{"fragment": "Ti(CH3CH(CH3)O)3(CH3C(CH3)O)", "formula": "TiC12H27O4", "face": "C54-TiSi₂(131)", "about": "Part of a network of reactions for the thermal atomic layer deposition of TiSi2 on itself. The slab was cut from the crystal at rev-vdW-DF2's lattice (a = 4.805, b = 8.267, c = 8.541 Å), and is 7.5 Å thick, with its lowest 50% of atoms held and Si and Ti outermost. In rev-vdW-DF2 its surface energy is 10% above that of the lowest face that was tried, (111), at chemical potentials midway between those of the film's equilibria with its two neighbouring solids. In rev-vdW-DF2's tests of this slab with Cl, CO and an adatom, a finer k-mesh than the energies' moved an energy of adsorption by up to 0.01 eV (0.8%), a wider cell (where the site was the same) by 0.008 eV (0.5%), and more held layers by 0.01 eV (0.7%), where the percentages are of those energies' mean size. By rev-vdW-DF2's static energies this ending would take up more Si even at the film's Si-poor limit, so a lone fragment here binds to a face that would probably be partly covered. The film is taken to be this form of the crystal, though it may grow in another, or be amorphous.", "method": "Plane-wave PAW DFT. rev-vdW-DF2 made the structures and vibrations, from starts that learned potentials proposed, and r²SCAN+rVV10, optB88-vdW and RPBE are single points on those structures. optB88-vdW is close kin to rev-vdW-DF2, so their agreement shows little, and RPBE has no dispersion, so it binds large fragments too weakly. A star marks what is adsorbed. Each fragment is alone in its cell on a clean face, where a film that grows is crowded and rough. Energies are electronic, with no zero-point energy unless they say so. The slab is Ti40Si80, with its lowest 60 atoms held, in a cell of 1.84 nm² by 27.5 Å, with a dipole correction. Its k-mesh is 2×2 shifted for structures and 3×3 for energies, which are extrapolated from a Gaussian smearing of 0.2 eV. Each energy had a search for lower electronic states. rev-vdW-DF2's also tested for a magnet, and the other methods have spin only where it found one. Free molecules and solids were relaxed in rev-vdW-DF2 too, in cells and meshes of their own, and each method has one cutoff for them and the slab. Atoms count as bonded within 1.22 times the sum of their covalent radii plus 0.1 Å, and hollows of different stacking aren't told apart. Wavenumbers are with the slab held still, so by the reduced mass the stretch of a bond to one of its atoms is too low, by up to about half where that atom is much the lighter.", "search": "The learned potential PET-MAD relaxed 112 starts, which were made by docking it at random sites. It then tried 96 changes to the lowest. Another learned potential relaxed 144 more starts. DFT relaxed 4 of the proposed structures.", "known_errors": ["Against 9 binding energies of H, O and small molecules on Ru, Rh and Ir, derived from measurements, the mean absolute error was 0.33 eV (29% of the mean size) in rev-vdW-DF2, 0.49 (43%) in r²SCAN+rVV10, 0.33 (29%) in optB88-vdW and 0.29 (25%) in RPBE. In rev-vdW-DF2, all of them were too strong. RPBE's error is mostly that of NH₃ and two alkanes, which it binds too weakly or not at all. In rev-vdW-DF2, 7 differences between them of over 0.2 eV (0.61 on average) were 25% off, and 100% had the right sign. So rev-vdW-DF2 missed our pass mark (0.2 eV and 25%, with differences under 50% off and 85% right in sign). Trends between faces are barely tested. No measured case had a halogen, a precursor or a large ligand, or was on Mo or a compound.", "In all 26 whole reactions that were checked against tabulated enthalpies (of metal halides, carbonyls and RuO₄), all four methods put the way from the gaseous precursor to the film too far uphill, by a mean 1.6 to 1.9 eV a molecule (47% to 57% of the mean size). Their spread doesn't show this error, and how it's shared among the steps is unknown.", "A random 75 early fragments were searched again, about three times as hard and from another seed. In rev-vdW-DF2 that found a state over 0.1 eV lower (3% of a mean formation energy) in 6 of them, by at most 0.8 eV. The larger ones among them had had about 50 to 65 starts on PET-MAD, where later ones have 112."], "first_starts_that_became_something_else_on_PET-MAD": {"Ti(CH3CH(CH3)O)3* + CH3C(CH3)O*": 16, "Ti(CH3CH(CH3)O)2(CH3C(CH3)O)* + CH3CH(CH3)O*": 7}, "formation_energy_eV": {"reaction": "Ti(solid) + 12 CH4(g) + 4 H2O(g) → Ti(CH3CH(CH3)O)3(CH3C(CH3)O)* + 14.5 H2(g)", "rev-vdW-DF2": 0.94, "r²SCAN+rVV10": 1.57, "optB88-vdW": 0.27, "RPBE": 6.66, "range": "6.39 eV, 271% of their mean size (1.30 eV without RPBE)", "signs": "agree"}, "in_rev-vdW-DF2": {"bonded": "Ti to 2 Si and 3 Ti; O to 1 Ti (×2); C to 1 Si; O to 2 Ti", "bonds_to_the_slab_Å": {"Ti1–Si(s)": [2.61, 2.64], "Ti1–Ti(s)": [3.02, 3.03, 3.15], "O12–Ti(s)": [2.08], "O23–Ti(s)": [1.99], "C39–Si(s)": [1.95], "O44–Ti(s)": [2.06, 2.25]}, "own_bonds_Å": {"C2–C6": 1.52, "C6–C8": 1.52, "Ti1–O12": 2.06, "C6–O12": 1.45, "C13–C17": 1.52, "C17–C19": 1.52, "Ti1–O23": 2.04, "C17–O23": 1.46, "C24–C28": 1.52, "C28–C30": 1.53, "Ti1–O34": 1.81, "C28–O34": 1.42, "C35–C39": 1.52, "C39–C40": 1.52, "Ti1–O44": 2.1, "C39–O44": 1.48}, "bader_charge_e": -1.3, "bader_charges_e": {"Ti1": 1.84, "C2": 0.01, "C6": 0.48, "C8": 0.02, "O12": -1.14, "C13": 0.02, "C17": 0.47, "C19": 0.0, "O23": -1.15, "C24": 0.02, "C28": 0.53, "C30": 0.03, "O34": -1.08, "C35": 0.01, "C39": -0.18, "C40": 0.01, "O44": -1.16}, "work_function_eV": {"clean": 4.37, "with_it": 3.6}, "d_band_centre_of_the_bonded_atoms_when_clean_eV": 1.04, "largest_move_of_a_slab_atom_Å": 0.38, "poses_and_their_eV_above_it_on_the_structures_mesh": [["Ti to 2 Si and 3 Ti; O to 1 Ti (×2); C to 1 Si; O to 2 Ti", 0.0], ["Ti to 2 Si and 3 Ti; O to 1 Ti (×2); C to 1 Si; O to 1 Si and 1 Ti", 0.08], ["Ti to 2 Si and 3 Ti; O to 1 Ti (×3); C to 1 Si", 0.13], ["Ti to 2 Si and 3 Ti; O to 1 Ti (×2); C to 1 Si; O to 2 Ti", 0.21]], "structure_Å": "Ti1 0.00 0.00 1.73; C2 -2.65 3.28 3.12; H3 -3.47 3.36 3.85; H4 -1.81 3.90 3.47; H5 -3.01 3.67 2.16; C6 -2.22 1.82 3.00; H7 -3.08 1.22 2.65; C8 -1.74 1.31 4.36; H9 -2.57 1.32 5.08; H10 -0.93 1.94 4.74; H11 -1.36 0.28 4.30; O12 -1.16 1.67 2.02; C13 -3.26 -1.87 3.49; H14 -3.55 -2.29 4.46; H15 -3.89 -2.32 2.71; H16 -3.47 -0.79 3.51; C17 -1.79 -2.15 3.22; H18 -1.18 -1.71 4.02; C19 -1.50 -3.64 3.14; H20 -0.44 -3.83 2.88; H21 -2.14 -4.12 2.38; H22 -1.71 -4.11 4.11; O23 -1.37 -1.48 2.00; C24 3.10 -1.60 3.60; H25 3.59 -2.38 4.20; H26 3.64 -0.65 3.75; H27 3.19 -1.88 2.54; C28 1.64 -1.46 4.00; H29 1.14 -2.44 3.85; C30 1.48 -1.04 5.45; H31 1.95 -0.06 5.62; H32 0.41 -0.95 5.73; H33 1.95 -1.77 6.12; O34 0.98 -0.51 3.17; C35 3.10 2.14 2.59; H36 3.66 1.39 2.01; H37 3.81 2.93 2.90; H38 2.70 1.65 3.49; C39 1.96 2.75 1.80; C40 1.14 3.65 2.72; H41 0.76 3.06 3.57; H42 0.29 4.13 2.22; H43 1.80 4.45 3.10; O44 1.12 1.69 1.19; Si(s) -0.64 0.10 -0.80; Ti(s) 1.93 0.95 -0.56; Ti(s) -0.72 2.47 0.16; Ti(s) -1.42 -2.13 0.11; Si(s) 1.34 -1.47 0.00; Si(s) 2.32 3.62 0.08"}, "run_times": ["a search for a fragment's poses with the learned potential PET-MAD (164 atoms): 3,037 s on 16 vCPUs (Intel Xeon).", "relaxations with a learned potential, and not DFT (164 atoms): 64 s on one shared H100.", "rev-vdW-DF2 relaxation of a slab, 5 runs (120 to 164 atoms): 102 to 2,817 s each on 16 vCPUs (AMD EPYC, Intel Xeon).", "rev-vdW-DF2 single point on a slab, with a search for lower electronic states, 4 runs (120 to 164 atoms): 76 to 1,079 s each on 16 vCPUs (AMD EPYC, Intel Xeon).", "r²SCAN+rVV10 single point on a slab, with a search for lower electronic states, 2 runs (120 to 164 atoms): 217 to 259 s each on 16 vCPUs (AMD EPYC).", "optB88-vdW single point on a slab, with a search for lower electronic states, 2 runs (120 to 164 atoms): 125 to 500 s each on 16 vCPUs (AMD EPYC, Intel Xeon).", "RPBE single point on a slab, with a search for lower electronic states, 2 runs (120 to 164 atoms): 142 to 221 s each on 16 vCPUs (AMD EPYC, Intel Xeon).", "rev-vdW-DF2 force constants of an adsorbate by finite differences in the DFT code, 8 runs (164 atoms): 926 to 1,345 s each on 16 vCPUs (AMD EPYC, Intel Xeon)."]}